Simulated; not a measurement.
{"formula": "LaAg3P2S8", "space_group": "C2/c", "property": "point defect", "of": {"defect": "S vacancy", "site": ["S", "8f", 0.1256, 0.0516, 0.0173]}, "method": {"name": "HSE06 supercell at one k-point, with the atoms held where r²SCAN left them after a search in PBEsol, and corrected for its size", "program": "VASP 6.6.1, with our DFT code for the band gap and the permittivities, and pydefect 0.10.1 for the correction", "known_error": "Seven anion vacancies' levels were 0.5 eV from measured ones on average."}, "notes": ["Only the nearest neighbours are listed, so longer bonds may be left out.", "The remaining notes are on the crystal's structure and ground state.", "r²SCAN puts Cu's and Ag's filled d levels too high, so such a compound's gap is typically 0.6 to 1.1 eV too narrow, and can close."], "caution": "Some of these results are doubtful; see the notes after them.", "values": {"host_band_gap_eV": 3.04, "stable_charges": null, "transition_levels": [{"charges": "+2/+1", "above_valence_band_eV": 0.3, "below_conduction_band_eV": 2.74}, {"charges": "+1/0", "above_valence_band_eV": 0.38, "below_conduction_band_eV": 2.66}, {"charges": "0/-2", "above_valence_band_eV": null, "below_conduction_band_eV": null}]}, "structure": {"cell": {"a": 16.995, "b": 9.477, "c": 9.63, "beta": 123.26}, "sites": [["Ag", "4e", 0, 0.0688, 0.25], ["Ag", "8f", 0.1488, 0.1105, 0.7663], ["La", "4e", 0, 0.4631, 0.25], ["P", "8f", 0.1003, 0.2504, 0.0679], ["S", "8f", 0.0402, 0.3131, 0.5756], ["S", "8f", 0.1256, 0.0516, 0.0173], ["S", "8f", 0.1391, 0.2494, 0.3094], ["S", "8f", 0.172, 0.3988, 0.0269]], "relaxed_in": "r²SCAN", "starting_structure": "a guess, made by putting other elements into another crystal's structure, and relaxing or resizing it with learned potentials"}, "ground_state": {"method": "r²SCAN", "program": "our DFT code", "energy_above_hull_meV_per_atom": 12, "magnetic_order": "none"}, "notes_on_the_results": {"notes": ["Charges from +2 to −2 were calculated, in a supercell of 56 atoms whose images lie 9.5 Å apart. There, at one mean-value k-point, away from Γ, VASP relaxed 17 defect structures with PBEsol, and then, with r²SCAN, the best at each charge that the defect held. A relaxation stops, often at its first step in the second functional, once it is predicted to gain under 4 meV more in the first or 8 meV in the second, and that gain is counted. One that runs out of steps may have up to 50 meV left. The size correction (after Kumagai and Oba) uses a static permittivity of 7.1 to 12.4 by axis. Of three sites it is on the one that is lowest at a charge of +2, by 0.11 and 0.42 eV in PBEsol. Its other charges were started only there, and on another site its levels may differ. Of the four sites that S has, only three were calculated.", "VASP then ran HSE06 on five of the defect's structures and on the perfect cell, with the atoms held. Those are the states that were stable in r²SCAN or might become so, and the hybrid hasn't tested any other charge. The valence-band top is the perfect cell's highest level, moved by r²SCAN's step from its k-point to the true top, and the gap of 3.0 eV is HSE06's by our DFT code.", "The study in r²SCAN has these doubts. At a charge of −2, but for the move of the conduction-band bottom to HSE06's, electrons are bound hardly more deeply than in the perfect crystal, if at all, and may lie on the host. So that charge isn't counted. A separate search, for the crystal's doping limits, found this defect lower, with a formation energy at the valence-band top of 5.62 eV at a charge of −2, though perhaps on another site. So a stable charge or a level may be missing or wrong here. Whether a charge more negative than 0 is stable isn't known, since that turns on an energy that this method can't give. The hybrid ran only on its structures, so a level beside a charge of −2 isn't settled here either.", "As the Fermi level rises through the gap, the defect's charge seems to go from +2 to +1, then 0, then −2. (+2/+1) lies 0.30 eV above the valence-band top and 2.74 eV below the conduction-band bottom. (+1/0) lies 0.38 eV above the valence-band top and 2.66 eV below the conduction-band bottom. (0/−2) isn't settled, and came out 2.77 eV above the valence-band top and 0.27 eV below the conduction-band bottom. It takes more than one electron at once (negative U), and there the charge −1 lies 0.31 eV higher.", "Counting from the valence-band top, the study from r²SCAN's energies, in the same gap, has (+2/+1) at 0.33 eV; (+1/0) at 0.35 eV; (0/−2) at 2.69 eV. Not all of that study's levels are settled.", "At a charge of +2, its nearest P (at first 2.05 Å away) moves about 0.5 Å outwards. At a charge of +1, with one unpaired electron and 92% of the atoms' spin on one P and three S, its nearest P (at first 2.05 Å away) moves about 0.1 Å outwards. At a charge of 0, one Ag atom nearby moves 1.2 Å towards the site, and then has 1 P at 2.52 Å, 2 S at 2.61 to 2.73 Å and 2 Ag at 2.90 to 3.06 Å, while one other Ag atom moves 0.7 Å away from the site. At a charge of −2, one Ag atom nearby moves 1.7 Å towards the site, and then has 2 S at 2.59 to 2.63 Å, 2 Ag at 2.65 to 2.82 Å and 1 P at 3.03 Å, while 2 other Ag atoms move 0.9 Å.", "Much of the conduction-band bottom lies on La, whose 4f levels r²SCAN misplaces, so the defect's levels are less sure than usual. That near the valence-band top, and at so high a charge, (+2/+1) may not lie in the gap at all, given the error of the correction for the cell's size. That near the conduction-band bottom, and at so high a charge, (0/−2) may not lie in the gap at all, given the error of the correction for the cell's size.", "The charge +1 is stable by only 0.04 eV, which is within this method's error, so it may not be stable at all. HSE06 often makes so wide a gap too narrow, by a few tenths of an eV or, in the widest, by over 2 eV, so levels may lie further from one edge or both than is given, and one just inside the true gap may be missed."]}, "run_times": {"this_property": ["Our DFT code, r²SCAN single point (28 atoms, 16 k-points): 10 s on 4 vCPUs (AMD EPYC).", "Our DFT code, HSE06 single point with band energies (28 atoms, 16 k-points, bands at 4 k-points): 3.6 min on 32 vCPUs (Intel Xeon).", "Our DFT code, r²SCAN single point with band energies (28 atoms, 3×3×3 k-mesh, bands at 4 k-points): 15 s on 16 vCPUs (Intel Xeon).", "Our DFT code, r²SCAN DFPT Γ-point phonons, permittivity and Born charges with their ground state (28 atoms, 3×3×3 k-mesh, further k-points of its own for the field's response): 4.0 min on 16 vCPUs (Intel Xeon).", "pydefect, finite-size charge corrections, 21 runs: 2 to 4 s each on 4 vCPUs, summing to 55 s.", "Its runs, timed or not, include those on the perfect crystal, and the semilocal search for the defect's structures."]}}